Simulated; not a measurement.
{"formula": "HgMnIO6", "space_group": "C2", "property": "electric field gradients and quadrupole couplings", "method": {"name": "r²SCAN", "program": "dft", "known_error": "These runs use the DFT code's usual PAW data, as the ground state did."}, "notes": ["The gradients are for atoms at rest. Vzz is the tensor's principal value of largest size. A coupling is the size of eQVzz/h, for the isotope's tabulated quadrupole moment Q (Stone, IAEA, INDC(NDS)-0833, 2021). A site's number counts its element's sites in the structure's order.", "Spin–orbit coupling is left out, which can move the gradients at and beside Hg and I. In our tests it moved some heavy elements' by next to nothing, and Bi's in Bi₂Se₃ by over half.", "We haven't compared a gradient at Hg with measurement, so the known error doesn't cover it.", "The gradients are those of the magnetic state, whose order, uneven filling of the orbitals or slight distortion can give a site a gradient or an asymmetry that the structure's symmetry forbids. Where it makes a site's atoms differ, the largest is given. An NQR line leaves out the hyperfine field of that order, which would split it.", "The remaining notes are on the crystal's structure and ground state.", "Without a U, r²SCAN can turn an insulating oxide or halide with moments into a metal.", "r²SCAN can give a metal moments that are too large, or that the real one lacks, and can choose the wrong order."], "caution": "Some of these results are doubtful; see the notes after them.", "structure": {"cell": {"a": 5.316, "b": 8.752, "c": 4.923, "beta": 89.39}, "sites": [["Hg", "2a", 0, 0, 0], ["Mn", "2b", 0, 0.3296, 0.5], ["I", "2b", 0, 0.6656, 0.5], ["O", "4c", 0.1212, 0.4983, 0.2862], ["O", "4c", 0.1607, 0.8048, 0.2725], ["O", "4c", 0.1934, 0.1771, 0.2985]], "relaxed_in": "r²SCAN", "starting_structure": "a calculated one from the Alexandria database"}, "values": {"sites": {"Hg": {"Vzz_1e21_V_per_m2": 8.62, "asymmetry": 0.63, "Vzz_axis": "at 82° to its shortest bond (to O)", "isotope": "201Hg", "quadrupole_coupling_size_MHz": 80.7, "highest_NQR_line_MHz": 42.9}, "Mn": {"Vzz_1e21_V_per_m2": -5.29, "asymmetry": 0.6, "isotope": "55Mn", "quadrupole_coupling_size_MHz": 42.2, "highest_NQR_line_MHz": 11.9}, "I": {"Vzz_1e21_V_per_m2": 5.95, "asymmetry": 0.17, "isotope": "127I", "quadrupole_coupling_size_MHz": 99.1, "highest_NQR_line_MHz": 29.5}, "O1": {"Vzz_1e21_V_per_m2": 12.1, "asymmetry": 0.82, "isotope": "17O", "quadrupole_coupling_size_MHz": 7.46, "highest_NQR_line_MHz": 2.03}, "O2": {"Vzz_1e21_V_per_m2": 14.6, "asymmetry": 0.43, "isotope": "17O", "quadrupole_coupling_size_MHz": 9.06, "highest_NQR_line_MHz": 2.63}, "O3": {"Vzz_1e21_V_per_m2": 12.9, "asymmetry": 0.85, "isotope": "17O", "quadrupole_coupling_size_MHz": 8.0, "highest_NQR_line_MHz": 2.17}}}, "ground_state": {"method": "r²SCAN", "program": "dft", "energy_above_hull_meV_per_atom": 87, "magnetic_order": "antiferromagnetic", "kind_of_order_is_decided_in_this_method": false}, "notes_on_the_results": {"notes": ["At Mn, I, O1, O2 and O3, a coarser mesh of k-points may change the gradient by up to a quarter, or by 0.04 × 10²¹ V/m² where it is small.", "Where the asymmetry is near 1, Vzz's sign and axis say little.", "The remaining notes are on the crystal's structure and ground state.", "The magnetic order is undecided, since the lowest states are too close to rank with confidence."]}, "run_times": {"this_property": ["r²SCAN single point with electric field gradients (18 atoms, 968 k-points, spin-polarised): 4.4 min on 16 vCPUs (Intel Xeon).", "r²SCAN single point with electric field gradients on a coarser k-mesh as a check (18 atoms, 432 k-points, spin-polarised): 77 s on 16 vCPUs (Intel Xeon).", "Together these used 90 vCPU-minutes."]}}